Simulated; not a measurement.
{"formula": "Ba6Ti5OS15", "space_group": "C222_1", "property": "band gap under pressure", "method": {"name": "r²SCAN, from cells of slightly less and more volume with the shape and atoms relaxed, at 0 K", "program": "dft", "known_error": "In our tests of r²SCAN on nine mostly stiff crystals without moments, the gap's dE/d ln V was on average 1.0 eV from the measured one and its dE/dP 7 meV per GPa, though a soft crystal's error per GPa can be many times that."}, "values": {"gap_slope_with_pressure_meV_per_GPa": -41.1, "gap_slope_with_log_volume_eV": 2.09, "least_direct_gap_slope_with_log_volume_eV": 2.09, "hydrostatic_bulk_modulus_GPa": 50.9}, "structure": {"cell": {"a": 6.742, "b": 15.74, "c": 23.926}, "sites": [["Ba", "8c", 0.1954, 0.1444, 0.0172], ["Ba", "8c", 0.2042, 0.3914, 0.836], ["Ba", "8c", 0.2179, 0.0986, 0.8223], ["Ti", "4a", 0.6715, 0, 0], ["Ti", "8c", 0.1915, 0.2431, 0.1955], ["Ti", "8c", 0.2346, 0.3713, 0.0948], ["O", "4b", 0, 0.2562, 0.25], ["S", "4b", 0, 0.7561, 0.25], ["S", "8c", 0.0253, 0.2615, 0.3837], ["S", "8c", 0.0469, 0.2365, 0.6096], ["S", "8c", 0.0509, 0.0139, 0.5726], ["S", "8c", 0.0497, 0.4832, 0.4264], ["S", "8c", 0.1986, 0.347, 0.994], ["S", "8c", 0.2082, 0.0993, 0.1966], ["S", "8c", 0.2125, 0.4118, 0.1911]], "relaxed_in": "r²SCAN", "starting_structure": "a calculated one from the Materials Project"}, "ground_state": {"method": "r²SCAN", "program": "dft", "energy_above_hull_meV_per_atom": 0, "band_gap_eV": 0.92, "magnetic_order": "none"}, "notes_on_the_results": {"notes": ["With 2% less and more volume (steps of 0.02 in ln V), and the shape and atoms relaxed, the pressure changes by +1.07 and −0.97 GPa, which is a bulk modulus of 50.9 GPa. Each 1% of volume changes a by 0.35%, b by 0.26% and c by 0.39%.", "The r²SCAN gap changes by −43 meV when squeezed and by +41 meV when stretched, so dE/d ln V is 2.09 eV and dE/dP is −41.1 meV per GPa.", "The gap stays direct, so the least direct gap has nearly the same slope.", "The remaining notes are on the crystal's structure and ground state.", "At its size, the gap in r²SCAN is typically 20 to 40% too narrow, by our tests, and can be under half the real one."]}, "run_times": {"this_property": ["r²SCAN relaxation in a fixed cell, 6 runs (54 atoms, 40 k-points): from 85 s (3 steps) to 2.9 min (6 steps) on 16 vCPUs (AMD EPYC), summing to 13 min.", "r²SCAN single point with band energies, 3 runs (54 atoms, 24 k-points, bands at 25 k-points): 50 to 80 s each on 16 vCPUs (AMD EPYC), summing to 3.1 min.", "Together these used 4.4 vCPU-hours."]}}